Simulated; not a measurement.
{"formula": "Bi(HSeO3)(SeO3)", "space_group": "Cc", "property": "dielectric response", "method": {"name": "r²SCAN perturbation theory for the field, and r²SCAN+rVV10 finite displacements for the vibrations, at 0 K", "program": "dft", "known_error": "In our tests of r²SCAN on salts of Pb or Bi, without spin–orbit coupling, the static permittivity was typically 17% from the measured one and up to 68% (12 crystals), and no electronic permittivity under 10 was compared with a measurement, but no tested crystal was molecular or hydrogen-bonded."}, "notes": ["Harmonic stretches of bonds to H lie several per cent above the real ones.", "r²SCAN can greatly overstate the polar distortion of a salt of Pb or Bi, and the frequencies and the static permittivity may then be well off.", "Any group that turns in the real crystal, and would add to the static permittivity, is held here in one orientation.", "The indices and the reflectance, at normal incidence, hold well below the gap and above the vibrations, and the polarisability is by Clausius and Mossotti's relation. A single permittivity is a mean over directions, and the single index and the reflectance follow from the mean electronic permittivity. The principal indices are listed lowest first, and the birefringence is their spread.", "Tensors have x along a and y in the plane of a and b, and a Born tensor is that of the atom at its site's listed position, with a row for each direction of the field. An element's sites are numbered in the structure's order.", "The listed frequencies are harmonic, at Γ and transverse, with each degenerate set given once. Stability away from Γ wasn't calculated.", "The static permittivity is for a cell that keeps its shape, so it leaves out any part from a piezoelectric strain.", "The remaining notes are on the crystal's structure and ground state.", "Without spin–orbit coupling, a wide gap in r²SCAN+rVV10 of an oxide of Bi is typically within about 10% of the measured edge of absorption.", "With spin–orbit coupling a gap in r²SCAN+rVV10 is usually too narrow, so it needn't be nearer the real one than the gap without."], "structure": {"cell": {"a": 5.585, "b": 6.73, "c": 15.044, "beta": 90.17}, "sites": [["Bi", "4a", 0, 0.2058, 0], ["H", "4a", -0.0855, -0.1336, 0.7089], ["Se", "4a", 0.4789, 0.1176, 0.1334], ["Se", "4a", 0.4879, 0.2472, 0.8471], ["O", "4a", 0.2166, 0.153, 0.4047], ["O", "4a", 0.2423, 0.2562, 0.6289], ["O", "4a", 0.2517, 0.3504, 0.9012], ["O", "4a", 0.2737, 0.2976, 0.1124], ["O", "4a", 0.4689, 0.0258, 0.0249], ["O", "4a", 0.5017, 0.4244, 0.7607]], "relaxed_in": "r²SCAN+rVV10", "starting_structure": "a calculated one from the Materials Project"}, "values": {"static_permittivity": 13.9, "electronic_permittivity": 3.78, "ionic_permittivity": 10.1, "refractive_index": 1.95, "principal_refractive_indices": [1.878, 1.879, 2.072], "birefringence": 0.194, "reflectance_below_the_gap": 0.103, "electronic_polarisability_Å3_per_formula_unit": 16.2, "static_permittivity_tensor": [[25.6, 0, -0.53], [0, 7.44, 0], [-0.53, 0, 8.63]], "electronic_permittivity_tensor": [[4.29, 0, 0.08], [0, 3.53, 0], [0.08, 0, 3.54]], "born_charges_e": [{"site": "Bi", "mean": 4.46, "tensor": [[5.63, 0.02, -0.08], [-0.15, 4.08, -0.35], [-0.04, 0.12, 3.69]]}, {"site": "H", "mean": 0.82, "tensor": [[0.68, 0.23, 0.51], [0.04, 0.31, 0.15], [0.75, 0.56, 1.47]]}, {"site": "Se1", "mean": 3.03, "tensor": [[4.16, -0.31, 0.26], [-0.12, 2.97, 0.79], [0.28, 0.18, 1.96]]}, {"site": "Se2", "mean": 2.86, "tensor": [[3.63, -0.03, 0.09], [0.04, 1.62, -0.31], [-0.12, -0.06, 3.33]]}, {"site": "O1", "mean": -1.85, "tensor": [[-2.79, 0.26, -1.44], [-0.23, -1.21, -0.02], [-0.94, 0.3, -1.56]]}, {"site": "O2", "mean": -2.06, "tensor": [[-3.19, 0.76, 0.78], [0.71, -1.36, -0.32], [-0.21, -0.05, -1.64]]}, {"site": "O3", "mean": -1.9, "tensor": [[-2.83, 0.24, 1.41], [-0.27, -1.19, 0.12], [1.06, -0.22, -1.68]]}, {"site": "O4", "mean": -1.94, "tensor": [[-2.69, 1.02, -1.09], [0.84, -1.83, 0.33], [-0.44, -0.05, -1.31]]}, {"site": "O5", "mean": -1.94, "tensor": [[-1.6, 0.2, -0.14], [0.22, -2.53, -1.16], [-0.06, -0.48, -1.68]]}, {"site": "O6", "mean": -1.48, "tensor": [[-0.99, -0.09, -0.29], [0, -0.85, 0.25], [-0.28, 0.75, -2.6]]}], "infrared_active_frequencies_cm-1": [22, 28, 44, 59, 79, 83, 91, 93, 97, 110, 118, 119, 122, 123, 138, 148, 163, 172, 175, 186, 191, 212, 214, 256, 258, 320, 333, 341, 351, 351, 370, 381, 386, 396, 400, 444, 444, 506, 519, 642, 671, 679, 686, 698, 701, 713, 715, 781, 784, 811, 821, 841, 855, 1254, 1255, 3129, 3178], "permittivity_that_each_adds": [0.26, 0.0, 0.0, 0.79, 0.77, 0.02, 0.08, 3.21, 0.16, 0.26, 0.06, 0.04, 0.28, 0.06, 0.17, 1.12, 0.0, 0.13, 0.0, 0.01, 0.24, 0.15, 0.04, 0.04, 0.0, 0.37, 0.0, 0.05, 0.0, 0.35, 0.04, 0.03, 0.02, 0.05, 0.02, 0.02, 0.14, 0.08, 0.08, 0.13, 0.15, 0.02, 0.0, 0.42, 0.0, 0.0, 0.04, 0.05, 0.0, 0.04, 0.01, 0.03, 0.0, 0.0, 0.0, 0.04, 0.0], "other_optical_frequencies_cm-1": [], "highest_polar_longitudinal_frequency_cm-1": 3186}, "ground_state": {"method": "r²SCAN+rVV10", "program": "dft", "energy_above_hull_meV_per_atom": 7, "magnetic_order": "none"}, "notes_on_the_results": {"notes": ["Light that passes straight through the layers has indices of 1.879 and 2.070, which differ by 0.191.", "For a field straight across the layers the static permittivity is 8.63. Of the 10.1 that the ions add to the mean permittivity, 3.21 comes from the vibration at 93 cm⁻¹ (kinetic energy 48% O, 35% Bi and 17% Se) and 1.12 from that at 148 cm⁻¹ (66% O and 27% Se). The lowest vibration that adds 0.1 or more is at 22 cm⁻¹ (55% Bi, 27% Se and 18% O), and adds 0.26. The polar vibrations' mean frequency, weighted by what each adds and taken over inverse squares, is 85 cm⁻¹.", "The lowest optical vibration's kinetic energy is 55% Bi, 27% Se and 18% O, and the highest one's 94% H."]}, "run_times": {"this_property": ["r²SCAN+rVV10 finite-difference Γ-point phonons with their ground state (20 atoms, 32 k-points): 3.6 min on 16 vCPUs (AMD EPYC).", "r²SCAN DFPT permittivity and Born charges with their ground state (20 atoms, 32 k-points, further k-points of its own for the field's response): 27 s on 16 vCPUs (AMD EPYC).", "Together these used 65 vCPU-minutes."]}}